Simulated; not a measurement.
{"formula": "Mn3Ir4Ga", "space_group": "Pmmm", "property": "Mössbauer parameters", "of": {"nucleus": "193Ir"}, "method": {"name": "r²SCAN", "program": "dft", "known_error": "These runs use the DFT code's usual PAW data, as the ground state did."}, "notes": ["The hyperfine field rests on the calculated magnetic order, leaves out its orbital and dipolar parts, which can be as large, and isn't given as a value. It has hardly been tested at this nucleus, and may be several times off.", "Spin–orbit coupling is left out, which can move the gradients at and beside Ir. In our tests it moved some heavy elements' by next to nothing, and Bi's in Bi₂Se₃ by over half.", "The gradients are those of the magnetic state, whose order, uneven filling of the orbitals or slight distortion can give a site a gradient or an asymmetry that the structure's symmetry forbids.", "Where the asymmetry is near 1, the signs and Vzz's axis say little.", "The remaining notes are on the crystal's structure and ground state.", "r²SCAN can give a metal moments that are too large, or that the real one lacks, and can choose the wrong order.", "r²SCAN's large moments on Mn made several metals' volumes over 5% too large in our tests."], "caution": "Some of these results are doubtful; see the notes after them.", "values": {"sites": {"Ir1": {"isomer_shift_mm_per_s": 0.1, "quadrupole_splitting_mm_per_s": 0.37, "Vzz_1e21_V_per_m2": 2.17, "asymmetry": 0.82, "Vzz_axis": "along b", "contact_hyperfine_field_T": null}, "Ir2": {"isomer_shift_mm_per_s": -0.58, "quadrupole_splitting_mm_per_s": -1.25, "Vzz_1e21_V_per_m2": -7.69, "asymmetry": 0.58, "Vzz_axis": "along c", "contact_hyperfine_field_T": null}, "Ir3": {"isomer_shift_mm_per_s": -0.27, "quadrupole_splitting_mm_per_s": 0.02, "contact_hyperfine_field_T": null}}, "mean_isomer_shift_mm_per_s": -0.26}, "structure": {"cell": {"a": 3.059, "b": 4.262, "c": 8.533}, "sites": [["Mn", "1a", 0, 0, 0], ["Mn", "2r", 0, 0.5, 0.248], ["Ir", "1f", 0.5, 0.5, 0], ["Ir", "1h", 0.5, 0.5, 0.5], ["Ir", "2s", 0.5, 0, 0.2549], ["Ga", "1c", 0, 0, 0.5]], "relaxed_in": "r²SCAN", "starting_structure": "a calculated one from the Alexandria database"}, "ground_state": {"method": "r²SCAN", "program": "dft", "energy_above_hull_meV_per_atom": 40, "magnetic_order": "antiferromagnetic"}, "notes_on_the_results": {"notes": ["The parameters are for atoms at rest. Velocities are for the γ ray of 73 keV. The splitting has the sign of eQVzz, for the ground level's tabulated quadrupole moment Q of +751 mb (Stone, IAEA, INDC(NDS)-0833, 2021). A site's number counts its element's sites in the structure's order.", "At Ir1 the calculation gives a contact hyperfine field of size 159.9 T.", "At Ir2 the calculation gives a contact hyperfine field of zero.", "At Ir3, a coarser mesh of k-points changes the quadrupole splitting by 0.01 mm/s.", "So its gradient, in 10²¹ V/m², isn't given as a value: Vzz = +0.144 along b and η = 0.57.", "At Ir3 the calculation gives a contact hyperfine field of size 119.7 T.", "By Löwdin's projections in the DFT code, Ir1's d orbitals hold 8.15 electrons, and dxy + dx²−y² − (dxz + dyz)/2 − dz² is 0.00, with z along the axis of Vzz; Ir2's d orbitals hold 8.13 electrons, and dxy + dx²−y² − (dxz + dyz)/2 − dz² is +0.02, with z along the axis of Vzz; Ir3's d orbitals hold 8.15 electrons, and dxy + dx²−y² − (dxz + dyz)/2 − dz² is +0.02, with z along the axis of Vzz. These counts move charge from anions to cations, so they compare only between sites with like neighbours, and to about 0.03 electron. A positive imbalance makes Vzz more positive, but uneven p orbitals, which aren't counted, often outweigh it.", "The isomer shift is against Ir metal, from the density at the nucleus by a straight line that is fitted to the measured shifts of 7 sites. So few sites make the known error itself unsure, and five of them are complex ions, which we calculated in salts of our own choice.", "The remaining notes are on the crystal's structure and ground state.", "The crystal's relaxation moved far from the starting structure."]}, "run_times": {"this_property": ["r²SCAN single point with electric field gradients (16 atoms, 864 k-points, spin-polarised): 2.8 min on 16 vCPUs (Intel Xeon).", "r²SCAN single point with electric field gradients on a coarser k-mesh as a check (16 atoms, 384 k-points, spin-polarised): 88 s on 16 vCPUs (Intel Xeon).", "r²SCAN single point (16 atoms, 384 k-points, spin-polarised): 67 s on 16 vCPUs (AMD EPYC).", "Together these used 87 vCPU-minutes."]}}